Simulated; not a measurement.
{"formula": "ZrV6Sn4", "space_group": "R-3m", "property": "plasma frequency and Fermi velocity", "method": {"name": "r²SCAN", "program": "The DFT code and BoltzTraP2 26.3.1", "known_error": "In our tests on 28 metals, its plasma frequencies missed the measured ones by 13% in the median and were mostly too high, most of all in the magnets Fe and FeSn, at 1.7 and 2.6 times the measured."}, "notes": ["BoltzTraP2 interpolated the bands from 846 irreducible k-points. The sums over the Fermi surface are at 300 K, without spin–orbit coupling, averaged over magnetic domains. The plasma frequency is Drude's, unscreened. All electrons are taken to have one mean free path λ, which isn't calculated. Correlations that make electrons heavier are left out.", "These are the figures of the magnetic order that is given, and can change much with that order.", "The remaining notes are on the crystal's structure and ground state.", "r²SCAN can give a metal moments that are too large, or that the real one lacks, and can choose the wrong order."], "caution": "The crystal's structure or ground state is in some doubt; see the notes after the results.", "values": {"plasma_frequency_eV": 2.16, "rms_fermi_velocity_1e5_m_per_s": 2.67, "resistivity_times_mean_free_path_1e-16_ohm_m2": 30.2, "lowest_plasma_frequency_eV": 1.52, "highest_plasma_frequency_eV": 2.42, "resistivity_times_mean_free_path_along_best_axis_1e-16_ohm_m2": 24.7, "resistivity_times_mean_free_path_along_worst_axis_1e-16_ohm_m2": 53.7, "spin_polarisation_of_current_percent": 17}, "structure": {"cell": {"a": 5.504, "c": 21.868}, "sites": [["Zr", "3a", 0, 0, 0], ["V", "18h", 0.1528, 0.8472, 0.4391], ["Sn", "6c", 0, 0, 0.13], ["Sn", "6c", 0, 0, 0.3295]], "relaxed_in": "r²SCAN", "starting_structure": "a calculated one from the Open Quantum Materials Database"}, "ground_state": {"method": "r²SCAN", "program": "dft", "energy_above_hull_meV_per_atom": 39, "magnetic_order": "ferrimagnetic", "kind_of_order_is_decided_in_this_method": false}, "notes_on_the_results": {"notes": ["The plasma frequency is 2.42 eV in the ab plane and 1.52 along c, with a root mean square of 2.16.", "The resistivity times λ is 24.7 × 10⁻¹⁶ Ω m² in the ab plane and 53.7 along c, with a harmonic mean of 30.2.", "The mean plasma frequency is 1.65 eV for the majority spin and 1.39 eV for the minority spin, which add in squares. In these sums the two spins have 0.26 and 0.17 states per eV and atom, with root-mean-square velocities of 2.63 and 2.72 × 10⁵ m/s. With one relaxation time, the current's spin polarisation is 17%, in favour of the majority spin.", "The remaining notes are on the crystal's structure and ground state.", "The magnetic order is undecided, since the lowest states are too close to rank with confidence.", "In its magnetic order, a distortion strains the crystal by up to 0.4% and shifts atoms by up to 0.03 Å, which is averaged out in the structure that is given."]}, "run_times": {"this_property": ["r²SCAN single point with band energies, 6 runs (11 atoms, 486 k-points, spin-polarised): from 34 s (bands at 115 k-points) to 64 s (bands at 320 k-points) on 16 vCPUs (AMD EPYC), summing to 5.4 min.", "BoltzTraP2, band interpolation and Boltzmann transport, 3 runs (11 atoms, 14 bands): from 4 s (115 irreducible k-points) to 6 s (846 irreducible k-points) on 4 vCPUs (AMD EPYC), summing to 15 s.", "Together these used 88 vCPU-minutes."]}}